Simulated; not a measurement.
{"formula": "ScV2Ru3", "space_group": "P4/mmm", "property": "magnetocrystalline anisotropy and orbital moments", "method": {"name": "r²SCAN with spin–orbit coupling, in the projected form, by second variation, summed by tetrahedra", "program": "dft", "known_error": "On 20 ferromagnetic metals in our tests, given their measured structures and orders, it had the measured easy direction for 16 and the anisotropy constant within a factor of two for 10, but another order can reverse its sign. r²SCAN has no unique form for spins that can tilt. On 60 random magnets with small cells, in the DFT code but with smearing, older PAW data and coarser k-meshes, the spin–orbit part in its multicollinear form, which we trust less, differed from the projected form's by a median of 21%, and had the other sign for 6. In the projected form, second variation came within 10% of self-consistent runs for 56 of the 58 of those that had both."}, "notes": ["The anisotropy is for 0 K, and includes the dipolar energy. We haven't tested the orbital moments against measurements.", "An element's sites are numbered as they come in the structure."], "caution": "Some of these results are doubtful; see the notes after them.", "values": {"anisotropy_constant_MJ_per_m3": 0.031, "anisotropy_energy_meV_per_magnetic_atom": 0.0082, "easy_axis": "c", "direction_is_clear_of_the_k_point_error": false, "spin_magnetisation_T": 0.08, "orbital_moments_μB": {"spins along c": {"V": -0.003, "Ru1": 0.006, "Ru2": 0.005}, "spins along a": {"V": -0.001, "Ru1": 0.006, "Ru2": 0.006}}}, "structure": {"cell": {"a": 3.035, "c": 9.318}, "sites": [["Sc", "1a", 0, 0, 0], ["V", "2g", 0, 0, 0.3377], ["Ru", "1d", 0.5, 0.5, 0.5], ["Ru", "2h", 0.5, 0.5, 0.1875]], "relaxed_in": "r²SCAN", "starting_structure": "a calculated one from the Alexandria database"}, "ground_state": {"method": "r²SCAN", "program": "dft", "energy_above_hull_meV_per_atom": 15, "magnetic_order": "ferromagnetic", "kind_of_order_is_decided_in_this_method": false}, "notes_on_the_results": {"notes": ["Spin–orbit coupling is added to the collinear state by second variation. In r²SCAN the spin moments within atomic spheres are V 0.36, Ru1 −0.03, Ru2 −0.09 μB.", "The easy axis comes out as c. Spins at right angles to it, along a, cost 0.0082 meV per magnetic atom more, so K = 0.0306 MJ/m³, to within about 0.0354 from the k-points and how they are summed. K is too near its error, so which direction is easier isn't settled.", "In meV per magnetic atom, the energy along a less that along c is made of +0.0066 from spin–orbit coupling in second variation with smearing, +0.0022 from removing the smearing and −0.0006 from the dipolar fields between the atoms (without a sample's shape). Half the change in each element's spin–orbit energy is Sc −0.0001, V +0.0018, Ru +0.0039. That splits what two elements cause together equally between them, and would add up to the first part if second order were exact.", "Orbital moments are means over a site's atoms, projected on orthogonalised (Löwdin) atomic orbitals, in second variation, and positive where parallel to the atom's spin.", "The anisotropy field 2|K|/M would be 0.99 T and the hardness 2.53, but no field, magnetic hardness or energy product is given as a value, since K's sign isn't settled.", "The dipolar part is summed over the spin density of the run without spin–orbit coupling. It leaves out each atom's field on itself, taking an atom to be all the points that lie nearest to it. With touching spheres as the atoms, it would be −0.0005 meV per magnetic atom, in place of −0.0006.", "In its projected form, r²SCAN sees the spin density only along the direction that is being tested, so a tilt of the spins away from that direction has no exchange field.", "The finest k-mesh has 3,456 points. The directions' energies are summed on it by tetrahedra, which have no smearing but converge more slowly with the k-mesh. The density, the spin and orbital moments and the elements' shares have a Gaussian smearing of 0.1 eV. The PAW data and the cutoff, of 495 eV, are the defaults of the DFT code.", "The remaining notes are on the crystal's structure and ground state.", "The magnetic order is undecided, since the lowest states are too close to rank with confidence. DFT often gives a metal weak moments that the real one lacks, so this one's may not be real."]}, "run_times": {"this_property": ["r²SCAN single point (6 atoms, 432 k-points, spin-polarised): 16 s on 4 vCPUs (Intel Xeon).", "NumPy and SciPy, dipolar sum over the spin density: 3 s on 4 vCPUs (Intel Xeon).", "r²SCAN single point with force-theorem magnetic anisotropy, continued from the converged state (6 atoms, 432 k-points, 3,456-point k-mesh for the non-self-consistent bands, spin-polarised): 1.8 min on 4 vCPUs (Intel Xeon).", "Together these used 8.6 vCPU-minutes."]}}